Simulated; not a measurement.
{"formula": "Cs3K2ScF9", "space_group": "P-3m1", "property": "plasma frequency and Fermi velocity", "method": {"name": "r²SCAN", "program": "The DFT code and BoltzTraP2 26.3.1", "known_error": "In our tests on 28 metals, its plasma frequencies missed the measured ones by 13% in the median and were mostly too high, most of all in the magnets Fe and FeSn, at 1.7 and 2.6 times the measured."}, "notes": ["BoltzTraP2 interpolated the bands from 210 irreducible k-points. The sums over the Fermi surface are at 300 K, without spin–orbit coupling. The plasma frequency is Drude's, unscreened. All electrons are taken to have one mean free path λ, which isn't calculated. Correlations that make electrons heavier are left out.", "These are the figures of the magnetic order that is given, and can change much with that order.", "The remaining notes are on the crystal's structure and ground state.", "r²SCAN can give a metal moments that are too large, or that the real one lacks, and can choose the wrong order."], "caution": "Some of these results are doubtful; see the notes after them.", "structure": {"cell": {"a": 6.527, "c": 8.407}, "sites": [["Cs", "1a", 0, 0, 0], ["Cs", "2d", "1/3", "2/3", 0.3283], ["K", "2d", "1/3", "2/3", 0.7974], ["Sc", "1b", 0, 0, 0.5], ["F", "3e", 0.5, 0, 0], ["F", "6i", 0.1457, 0.8543, 0.6384]], "relaxed_in": "r²SCAN", "starting_structure": "a calculated one from the Alexandria database"}, "values": {"plasma_frequency_eV": 0.41, "rms_fermi_velocity_1e5_m_per_s": 0.52, "resistivity_times_mean_free_path_1e-16_ohm_m2": 195, "lowest_plasma_frequency_eV": 0.05, "highest_plasma_frequency_eV": 0.51, "resistivity_times_mean_free_path_along_best_axis_1e-16_ohm_m2": 131, "resistivity_times_mean_free_path_along_worst_axis_1e-16_ohm_m2": null, "spin_polarisation_of_current_percent": -100}, "ground_state": {"method": "r²SCAN", "program": "dft", "energy_above_hull_meV_per_atom": 61, "magnetic_order": "ferromagnetic", "kind_of_order_is_decided_in_this_method": false}, "notes_on_the_results": {"notes": ["The plasma frequency is 0.51 eV in the ab plane and 0.05 along c, with a root mean square of 0.41.", "The resistivity times λ is 131 × 10⁻¹⁶ Ω m² in the ab plane and 7200 along c, with a harmonic mean of 195. A product of over 999 isn't given as a value, since it is only rough, and the k-mesh's noise can make it far too low.", "The mean plasma frequency is 0.00 eV for the majority spin and 0.41 eV for the minority spin, which add in squares. In these sums the two spins have 0.00 and 0.49 states per eV and atom. With one relaxation time, the current's spin polarisation is 100%, in favour of the minority spin.", "A plasma frequency under 0.2 eV may be mostly the k-mesh's noise.", "The remaining notes are on the crystal's structure and ground state.", "The magnetic order is undecided, since the lowest states are too close to rank with confidence.", "The ground state's Fermi level lies less than 0.1 eV below a gap of about 7.4 eV, with 1 hole between them for every 15 atoms. The crystal's carriers and moments are those of holes in its anions' p bands. A functional without exact exchange spreads such holes too far, and so can a hybrid on the same symmetric structure. A real crystal would probably trap them, on single anions or in bonds between two, and not be a magnetic metal."]}, "run_times": {"this_property": ["r²SCAN single point with band energies, 5 runs (15 atoms, 288 k-points, spin-polarised): from 29 s (bands at 94 k-points) to 80 s (bands at 320 k-points) on 16 vCPUs (Intel Xeon), summing to 4.3 min.", "BoltzTraP2, band interpolation and Boltzmann transport, 3 runs (15 atoms, 15 bands): from 5 s (38 irreducible k-points) to 5 s (210 irreducible k-points) on 4 vCPUs (AMD EPYC), summing to 15 s.", "Together these used 70 vCPU-minutes."]}}